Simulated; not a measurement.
{"formula": "K3Sm(BO3)2", "space_group": "Pnma", "property": "refractive index and optical absorption", "method": {"name": "r²SCAN by independent particles, moved to HSE06's gap, without excitons, local fields, phonons or spin–orbit coupling", "program": "our DFT code", "known_error": "We have no test with 4f electrons held in the core, and in our tests on 54 other crystals with direct gaps over 1.2 eV, it missed the refractive index measured below the gap by 3% on average."}, "notes": ["The 4f electrons of Sm are held in the core, so every transition from or to them is missing, and the real crystal can absorb light below these onsets.", "The remaining notes are on the crystal's structure and ground state.", "Sm is calculated as trivalent, with its 4f electrons held in the core, so their moment and levels are left out. Its PAW file is pslibrary's, regenerated with an added f projector that was set by agreement with VASP.", "Sm's empty 4f level may really lie below the conduction band, and narrow the gap.", "The gap in r²SCAN is usually too narrow, unless a real 4f level lies inside it."], "caution": "The crystal's structure or ground state is in some doubt; see the notes after the results.", "structure": {"cell": {"a": 8.982, "b": 7.129, "c": 11.149}, "sites": [["K", "4c", 0.0609, 0.25, 0.1323], ["K", "8d", 0.1967, 0.0035, 0.4038], ["Sm", "4c", 0.1278, 0.25, 0.6699], ["B", "4c", 0.4106, 0.25, 0.1156], ["B", "4c", 0.4392, 0.25, 0.6252], ["O", "4c", 0.0908, 0.25, 0.8859], ["O", "4c", 0.34, 0.25, 0.5323], ["O", "4c", 0.3804, 0.25, 0.7419], ["O", "4c", 0.4911, 0.25, 0.0094], ["O", "8d", 0.1285, 0.5813, 0.669]], "relaxed_in": "r²SCAN", "starting_structure": "a calculated one from the Materials Project"}, "values": {"refractive_index_at_long_wavelengths": 1.64, "electronic_permittivity": 2.69, "refractive_index_at_589_nm": 1.66, "refractive_index_at_589_nm_by_polarisation": {"along a": 1.66, "along b": 1.64, "along c": 1.67}, "birefringence_at_long_wavelengths": 0.023, "birefringence_at_589_nm": 0.023, "abbe_number": 56, "onset_of_direct_absorption_at_1_per_μm_eV": 6.29, "onset_above_band_gap_eV": 1.14, "onset_of_direct_absorption_at_10_per_μm_eV": 7.03, "direct_absorption_at_589_nm_per_μm": 0, "efficiency_of_an_ideal_solar_cell_0.5_μm_thick_by_direct_absorption_percent": 0.0}, "ground_state": {"method": "r²SCAN", "program": "our DFT code", "energy_above_hull_meV_per_atom": 0, "magnetic_order_without_4f_moments": "none"}, "notes_on_the_results": {"notes": ["Every transition is moved up by 1.04 eV, which makes the least direct gap 5.15 eV, as in HSE06. That is also its band gap.", "The transition across r²SCAN's least direct gap, at Γ, is forbidden or nearly so: its Kane energy 2|p|²/m is under 0.01 eV. The first transition at that point whose mean Kane energy is 1 eV or more lies 1.20 eV higher.", "Direct absorption that is under 1 per μm, but can still matter in a thick piece, begins at the least direct gap of 5.15 eV.", "Some polarisation reaches 1 per μm at 6.17 eV, and at 6.41 eV all of them do, a spread of 0.25 eV. By axis, it is first reached at 6.41 eV along a, 6.17 eV along b and 6.30 eV along c.", "Up to 12 eV, the mean ε₂, smoothed by 0.1 eV, has peaks of 2.6 at 8.0 eV and 3.1 at 10.2 eV.", "The onsets share the error of HSE06's gap. In our tests on crystals other than halides to which it gave 4 to 6 eV, HSE06 missed 14 measured band gaps by 0.4 eV on average, nearly always too narrow, and 28 edges of absorption by as much, either way.", "The remaining notes are on the crystal's structure and ground state.", "Learned potentials relaxed some other structures of this formula and put them higher, and DFT didn't calculate them, so one may still be lower."]}, "run_times": {"this_property": ["Our DFT code, HSE06 single point with band energies (48 atoms, 8 k-points, bands at 4 k-points): 3.6 min on 32 vCPUs (AMD EPYC).", "Our DFT code, r²SCAN single point with independent-particle optics (48 atoms, 24 k-points, 12-point k-mesh for the optics, 329 bands, k·p interpolation between the k-points): 72 s on 16 vCPUs (AMD EPYC).", "Our DFT code, r²SCAN single point with independent-particle optics (48 atoms, 24 k-points, 1 k-point for the optics, 105 empty bands): 26 s on 16 vCPUs (AMD EPYC).", "Together these used 2.4 vCPU-hours."]}}